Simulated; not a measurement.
{"formula": "Bi2Te3", "space_group": "C2/m", "property": "point defect", "of": {"defect": "interstitial Te"}, "method": {"name": "HSE06 supercell at one k-point, with the atoms held where r²SCAN+rVV10 left them after a search in PBEsol, and corrected for its size", "program": "VASP 6.6.1, with our DFT code for the band gap and the permittivities, and pydefect 0.10.1 for the correction", "known_error": "This sort of defect wasn't checked systematically, but donors' levels deeper than 0.1 eV were 0.3 eV from measured ones on average, and anion vacancies' 0.5 eV."}, "notes": ["Charges from 0 to −2 were calculated, in a supercell of 50 atoms whose images lie 10.2 Å apart. There, at one mean-value k-point, away from Γ, VASP relaxed twelve defect structures with PBEsol, and then, with r²SCAN+rVV10, the best at each charge that the defect held. A relaxation stops, often at its first step in the second functional, once it is predicted to gain under 4 meV more in the first or 8 meV in the second, and that gain is counted. One that runs out of steps may have up to 50 meV left. The size correction (after Kumagai and Oba) uses a static permittivity of 20 to 104 by axis, from our DFT code's perturbation theory with r²SCAN. That functional gives this crystal a direct gap of only 0.52 eV, so the permittivity is a rough one, from a coarse k-mesh that avoids the points of high symmetry.", "Only its likeliest places were calculated, so a lower one may have been missed. Only the nearest neighbours are listed, so longer bonds may be left out.", "The remaining notes are on the crystal's structure and ground state.", "Without spin–orbit coupling, the gap in r²SCAN+rVV10 of a compound of Pb, Bi or Po can be far wider than the real one, as it is in PbTe and Bi₂Te₃.", "With spin–orbit coupling a gap in r²SCAN+rVV10 is usually too narrow, so it needn't be nearer the real one than the gap without."], "caution": "Some of these results are doubtful; see the notes after them.", "values": {"host_band_gap_eV": 0.54, "stable_charges": [0], "further_charges_may_be_stable": true, "transition_levels": []}, "structure": {"cell": {"a": 15.743, "b": 4.322, "c": 10.221, "beta": 94.42}, "sites": [["Bi", "4i", 0.0225, 0, 0.2891], ["Bi", "4i", 0.2319, 0, 0.6937], ["Te", "4i", 0.1737, 0, 0.1364], ["Te", "4i", 0.3641, 0, 0.5049], ["Te", "4i", 0.4288, 0, 0.1387]], "relaxed_in": "r²SCAN+rVV10", "starting_structure": "a calculated one from the Materials Cloud three-dimensional crystals database, as copied in the data set Massive Atomic Diversity"}, "ground_state": {"method": "r²SCAN+rVV10", "program": "our DFT code", "energy_above_hull_meV_per_atom": 66, "magnetic_order": "none"}, "notes_on_the_results": {"notes": ["VASP then ran HSE06 on three of the defect's structures and on the perfect cell, with the atoms held. Those are the states that were stable in r²SCAN or might become so, and the hybrid hasn't tested any other charge. The valence-band top is the perfect cell's highest level, moved by r²SCAN's step from its k-point to the true top, and the gap of 0.5 eV is HSE06's by our DFT code. Spin–orbit coupling is left out, and may narrow that gap by up to about 1 eV.", "The defect is neutral at every Fermi level, with no level found in the gap. No positive state was found to be stable in the gap. No negative state was found to be stable in the gap (though the crossing (0/−2) lies only 0.13 eV inside the conduction band).", "Counting from the valence-band top, the study from r²SCAN+rVV10's energies, in the same gap, has no level in the gap.", "At a charge of 0, it has 3 Te at 2.76 to 3.23 Å and 1 Bi at 2.94 Å, and one Te atom has moved 1.2 Å away from it.", "At a charge of 0 and −2 at least one starting structure didn't settle, or rearranged the whole cell, and is left out. No run was made at a positive charge, since the search stops where PBEsol shows no level of the defect's own for more holes, so such a state isn't ruled out.", "The remaining notes are on the crystal's structure and ground state.", "The crystal lies 66 meV per atom above another structure of this formula, a measured one (COD 9012064) in space group R-3m."]}, "run_times": {"this_property": ["Our DFT code, r²SCAN single point, 2 runs (10 atoms): 9 s (36 k-points) and 16 s (120 k-points) on 4 vCPUs (AMD EPYC).", "Our DFT code, r²SCAN single point with band energies, 3 runs (10 atoms, 81 k-points): from 9 s (bands at 47 k-points) to 14 s (bands at 132 k-points) on 16 vCPUs, summing to 35 s.", "Our DFT code, r²SCAN single point with band energies, 2 runs (10 atoms): 14 s (60 k-points, bands at 4 k-points) and 16 s (81 k-points, bands at 20 k-points) on 4 vCPUs (AMD EPYC).", "Our DFT code, HSE06 single point with band energies (10 atoms, 60 k-points, bands at 8 k-points): 5.0 min on 16 vCPUs (Intel Xeon).", "Our DFT code, r²SCAN DFPT permittivity and Born charges with their ground state (10 atoms, 30 k-points): 2.4 min on 16 vCPUs (AMD EPYC).", "Our DFT code, r²SCAN DFPT Γ-point phonons with their ground state (10 atoms, 30 k-points): 7.5 min on 16 vCPUs (AMD EPYC).", "pydefect, finite-size charge corrections, 9 runs: 2 to 3 s each on 4 vCPUs, summing to 26 s.", "Its runs, timed or not, include those on the perfect crystal, and the semilocal search for the defect's structures."]}}